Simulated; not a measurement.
{"formula": "CaCuCo2F8", "space_group": "Cmmm", "property": "altermagnetism and spin splitting", "method": {"name": "r²SCAN+U (U = 2.3 eV on Co)", "program": "dft", "known_error": "Its classing of a given order agreed with a second analysis for all 137 antiferromagnets in our tests, so it is as sure as the calculated order and structure."}, "notes": ["The remaining notes are on the crystal's structure and ground state.", "r²SCAN+U can choose the wrong magnetic order, or give one to a crystal that really has none."], "caution": "The crystal's structure or ground state is in some doubt; see the notes after the results.", "structure": {"cell": {"a": 6.746, "b": 7.016, "c": 6.429}, "sites": [["Ca", "2a", 0, 0, 0], ["Cu", "2d", 0, 0, 0.5], ["Co", "4l", 0, 0.5, 0.2607], ["F", "4i", 0, 0.3211, 0], ["F", "4j", 0, 0.3132, 0.5], ["F", "8o", 0.1975, 0, 0.2778]], "relaxed_in": "r²SCAN+U (U = 2.3 eV on Co)", "starting_structure": "a calculated one from the Alexandria database"}, "values": {"is_altermagnet": false, "largest_spin_moment_within_a_sphere_μB": 2.63}, "ground_state": {"method": "r²SCAN+U", "program": "dft", "energy_above_hull_meV_per_atom": 60, "magnetic_order": "antiferromagnetic"}, "notes_on_the_results": {"notes": ["In the calculated order, spins are parallel out to 3.08 Å, and opposed in all of the Co–Co pairs at 3.35 Å and in all of the Co–Cu pairs at 3.71 Å. The real crystal's pattern can be another.", "It isn't an altermagnet, since a translation takes one spin's atoms to the other's, which makes the two spins' bands the same at every k-point. None of the orders that were searched is one.", "The remaining notes are on the crystal's structure and ground state.", "The crystal has moments on Cu, which has no U, and in our tests on such compounds the gap in r²SCAN+U was typically a third of HSE06's."]}}